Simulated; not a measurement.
{"formula": "HoYNBr3", "space_group": "C2/m", "property": "electric field gradients and quadrupole couplings", "method": {"name": "r²SCAN+rVV10", "program": "our DFT code", "known_error": "In our tests on 74 crystals, 83 quadrupole couplings of various elements lay typically 10% from the measured ones, and within 25% four times in five, though small ones can be far off."}, "notes": ["The gradients are for atoms at rest. Vzz is the tensor's principal value of largest size. A coupling is the size of eQVzz/h, for the isotope's tabulated quadrupole moment Q (Stone, IAEA, INDC(NDS)-0833, 2021). A site's number counts its element's sites in the structure's order.", "Any hyperfine field from the 4f moments of Ho is left out.", "The remaining notes are on the crystal's structure and ground state.", "Ho is calculated as trivalent, with its 4f electrons held in the core, so their moment and levels are left out. Its PAW file is pslibrary's, regenerated with an added f projector that was set by agreement with VASP.", "The gap in r²SCAN+rVV10 is usually too narrow, but the 4f levels that are left out, above all Pr's and Tb's, can really lie inside a wide gap, and make the real one narrower still."], "caution": "Some of these results are doubtful; see the notes after them.", "structure": {"cell": {"a": 16.848, "b": 3.838, "c": 10.984, "beta": 121.42}, "sites": [["Ho", "4i", 0.0803, 0, 0.4561], ["Y", "4i", 0.3663, 0, 0.214], ["N", "4i", 0.0734, 0, 0.6532], ["Br", "4i", 0.1626, 0, 0.0151], ["Br", "4i", 0.2764, 0, 0.3841], ["Br", "4i", 0.4509, 0, 0.7584]], "relaxed_in": "r²SCAN+rVV10", "starting_structure": "a calculated one from the Open Quantum Materials Database"}, "values": {"sites": {"Ho": {"Vzz_1e21_V_per_m2": null}, "Y": {"Vzz_1e21_V_per_m2": -9.25, "asymmetry": 0.88}, "N": {"Vzz_1e21_V_per_m2": 1.93, "asymmetry": 0.29, "isotope": "14N", "quadrupole_coupling_size_MHz": 0.956, "highest_NQR_line_MHz": 0.787}, "Br1": {"Vzz_1e21_V_per_m2": 5.03, "asymmetry": 0.84, "Vzz_axis": "at 32° to its shortest bond (to Y)", "isotope": "79Br", "quadrupole_coupling_size_MHz": 37.5, "highest_NQR_line_MHz": 20.8}, "Br2": {"Vzz_1e21_V_per_m2": 9.42, "asymmetry": 0.03, "Vzz_axis": "at 49° to its shortest bond (to Ho)", "isotope": "79Br", "quadrupole_coupling_size_MHz": 70.3, "highest_NQR_line_MHz": 35.2}, "Br3": {"Vzz_1e21_V_per_m2": 8.9, "asymmetry": 0.11, "Vzz_axis": "at 47° to its shortest bond (to Ho)", "isotope": "79Br", "quadrupole_coupling_size_MHz": 66.4, "highest_NQR_line_MHz": 33.3}}}, "ground_state": {"method": "r²SCAN+rVV10", "program": "our DFT code", "energy_above_hull_meV_per_atom": 3, "magnetic_order_without_4f_moments": "none"}, "notes_on_the_results": {"notes": ["In 10²¹ V/m², Vzz comes out as +23.0 (asymmetry 0.57) at Ho. That isn't given as a value, since the 4f electrons are frozen as a round shell, which leaves out their own gradient.", "By Löwdin's projections, Br1's p orbital along the axis of Vzz holds 1.77 electrons, and the two across it 1.83 each on average; Br2's p orbital along the axis of Vzz holds 1.74 electrons, and the two across it 1.80 each on average; Br3's p orbital along the axis of Vzz holds 1.74 electrons, and the two across it 1.80 each on average. These counts move charge from anions to cations, so they compare only between sites with like neighbours, and to about 0.03 electron. In our tests an imbalance of under 0.2 electron followed the gradient poorly.", "Where the asymmetry is near 1, Vzz's sign and axis say little."]}, "run_times": {"this_property": ["Our DFT code, r²SCAN+rVV10 single point with electric field gradients (12 atoms, 144 k-points): 21 s on 16 vCPUs (Intel Xeon).", "Our DFT code, r²SCAN+rVV10 single point (12 atoms, 144 k-points): 18 s on 16 vCPUs (Intel Xeon).", "Together these used 10 vCPU-minutes."]}}